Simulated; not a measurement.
{"formula": "ScPd9In2", "space_group": "P4/mmm", "property": "plasma frequency and Fermi velocity", "method": {"name": "r²SCAN", "program": "The DFT code and BoltzTraP2 26.3.1", "known_error": "In our tests on 28 metals, its plasma frequencies missed the measured ones by 13% in the median and were mostly too high, most of all in the magnets Fe and FeSn, at 1.7 and 2.6 times the measured."}, "notes": ["BoltzTraP2 interpolated the bands from 4608 irreducible k-points. The sums over the Fermi surface are at 300 K, without spin–orbit coupling. The plasma frequency is Drude's, unscreened. All electrons are taken to have one mean free path λ, which isn't calculated. Correlations that make electrons heavier are left out."], "values": {"plasma_frequency_eV": 4.23, "rms_fermi_velocity_1e5_m_per_s": 3.97, "resistivity_times_mean_free_path_1e-16_ohm_m2": 12.8, "lowest_plasma_frequency_eV": 3.37, "highest_plasma_frequency_eV": 4.6, "resistivity_times_mean_free_path_along_best_axis_1e-16_ohm_m2": 11.4, "resistivity_times_mean_free_path_along_worst_axis_1e-16_ohm_m2": 16.9}, "structure": {"cell": {"a": 3.983, "c": 12.022}, "sites": [["Sc", "1a", 0, 0, 0], ["Pd", "1c", 0.5, 0.5, 0], ["Pd", "2e", 0, 0.5, 0.5], ["Pd", "2h", 0.5, 0.5, 0.3308], ["Pd", "4i", 0, 0.5, 0.1645], ["In", "2g", 0, 0, 0.334]], "relaxed_in": "r²SCAN", "starting_structure": "a calculated one from the Alexandria database"}, "ground_state": {"method": "r²SCAN", "program": "dft", "energy_above_hull_meV_per_atom": 13, "magnetic_order": "none"}, "notes_on_the_results": {"notes": ["The plasma frequency is 4.60 eV in the ab plane and 3.37 along c, with a root mean square of 4.23. On their own k-mesh, these sums have 0.69 states per eV and atom at the Fermi level.", "The resistivity times λ is 11.4 × 10⁻¹⁶ Ω m² in the ab plane and 16.9 along c, with a harmonic mean of 12.8."]}, "run_times": {"this_property": ["r²SCAN single point with band energies (12 atoms, 256 k-points, bands at 50 k-points): 14 s on 4 vCPUs (AMD EPYC).", "r²SCAN single point with band energies, 17 runs (12 atoms, 256 k-points): from 12 s (bands at 126 k-points) to 34 s (bands at 768 k-points) on 16 vCPUs (AMD EPYC), summing to 6.4 min.", "BoltzTraP2, band interpolation and Boltzmann transport, 5 runs (12 atoms, 9 bands): from 5 s (50 irreducible k-points) to 23 s (1,734 irreducible k-points) on 4 vCPUs (Intel Xeon), summing to 48 s.", "BoltzTraP2, band interpolation and Boltzmann transport (12 atoms, 9 bands, 4,608 irreducible k-points): 1.7 min on 32 vCPUs (Intel Xeon).", "Together these used 2.7 vCPU-hours."]}}